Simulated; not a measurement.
{"material": "RuAl(110) on ZrO₂(210) (polar orthorhombic hafnia structure)", "family": "metal films on oxides and halides", "design": {"metal": "RuAl(110)", "substrate": "o-ZrO2(210)"}, "interface": "RuAl(110) on ZrO₂(210) (polar orthorhombic hafnia structure)", "metal_structure": "caesium chloride", "model": "A clean film on a clean face, at 0 K. It is strained to a common cell with at least six of its atoms to a layer, and never to a smaller one or a multiple of that, even where the two lattices match, so it usually meets the face at many different sites. The work of adhesion is the work to part them, or twice the metal's surface energy if that is less. The contact angle follows from it by the Young–Dupré equation.", "method": "r²SCAN+rVV10 with PAW at 450 eV, in the DFT code. The learned potential PET-MAD searched for the face's reconstruction and the film's placing, and DFT relaxed the lowest that it found, with the ceramic's lower half held and the film's outer layers rigid. There is no dipole correction. Each material's crystal and surface energy, and an insulator's band edges, were calculated once beforehand, and aren't among this design's timed runs.", "check_against_measurements": {"summary": "The work of adhesion was compared with published wetting, mostly read at second hand (Harding 1970, Ogino 1973, Li 1992, Gladkikh 2015, and others). Nearly all is of liquid drops, whose works were divided by 0.78, the median ratio of the liquids' measured tensions to the calculated surface energies. On 46 pairs, changes were 0.73 J/m² off, against 0.84 for predicting none, but changes of substrate alone were no better than predicting none, and Fe, Co and Ni on silica came out about 1 J/m² too low. So the least change is supported only for a change of metal. A single contact angle, fitted to all pairs, does better, at 0.60. Pairs that reacted in the laboratory were left out, though some are allowed here, such as Ti on MgO. The angle was not scored, and the height and the barrier are unchecked. Three pairs that were found later, on Y₂O₃ and BaTiO₃, were missed by 0.4 to 0.6 J/m², and leave those figures nearly as they are. Only 16 of the listed crystals were compared, so the rest are unchecked, as are films of Sb, Bi and compounds.", "properties": {"work of adhesion": {"bar": "missed, with an error in a change of 0.73 J/m² where at most 0.45 was allowed, and 73% of signs right where 80% were needed", "least_change_taken_as_resolved": "0.8 J/m²"}}, "failed": {"a work of adhesion's change between two substrates": "an error in a change of 0.68 J/m², against a bar of 0.45 and 0.60 for predicting no change"}}, "warnings": ["The film is perfectly ordered, and none of its elements is let gather at a face. Its contact angle is only formal."], "work_of_adhesion_J_per_m2": 1.48, "work_to_part_J_per_m2": 1.48, "work_to_part_before_sides_relax_J_per_m2": 2.21, "work_to_part_by_PET_MAD_J_per_m2": 1.18, "given_back_as_sides_relax_J_per_m2": {"film": 0.21, "ceramic": 0.51}, "contact_angle_degrees": 117, "metal_surface_energy_J_per_m2": 2.7, "ceramic_surface_energy_mean_of_both_faces_J_per_m2": 1.75, "first_layer_above_highest_ceramic_atom_angstrom": 1.7, "first_layer_to_nearest_ceramic_atom": {"Al–O": {"least_angstrom": 1.82, "mean_angstrom": 2.64, "film_atoms": 9, "film_atoms_near_the_least": 4, "near_means_within_angstrom": 0.35}, "Al–Zr": {"least_angstrom": 2.74, "mean_angstrom": 3.19, "film_atoms": 9, "film_atoms_near_the_least": 4, "near_means_within_angstrom": 0.35}, "Ru–O": {"least_angstrom": 2.01, "mean_angstrom": 2.69, "film_atoms": 9, "film_atoms_near_the_least": 4, "near_means_within_angstrom": 0.35}, "Ru–Zr": {"least_angstrom": 2.52, "mean_angstrom": 3.12, "film_atoms": 9, "film_atoms_near_the_least": 2, "near_means_within_angstrom": 0.35}}, "in_the_top_angstrom_of_a_cell_of_the_bare_face": "4 O and 2 Zr", "area_angstrom2": 116.1, "film_principal_strains": [0.0401, -0.0109], "angle_as_laid_between_film_shortest_in_plane_bond_and_face_shortest_repeat_degrees": 29.3, "k_mesh": [3, 2, 1], "electron_barrier_with_HSE06_edges_eV": 2.06, "ceramic_HSE06_gap_on_its_mesh_eV": 5.52, "barrier_range_over_the_middle_atoms_eV": 0.78, "barrier_definition": "The bulk's HSE06 conduction edge, lined up on the electrostatic potential at the slab's middle atoms, less the slab's r²SCAN+rVV10 Fermi level. The range is the span of those atoms' line-ups. That span is between single sites of a thin, relaxed slab, and isn't the mean's error. In 173 test designs the innermost atoms alone moved the mean by at most about 0.25 eV.", "bulk_HSE06_and_r2SCAN_edges_seconds_on_16_CPUs": 137, "crystals": ["ZrO₂ is indexed in Pca21, with a = 5.271 Å, b = 5.061 Å, c = 5.084 Å, as DFT relaxed it. It started from the Materials Project's entry mp-556605, which PET-MAD relaxed first.", "RuAl is indexed in Pm-3m, with a = 2.977 Å, as DFT relaxed it. It started from the Crystallography Open Database's entry 1527371, which PET-MAD relaxed first."], "structure_relaxed_by_PET_MAD": {"cell_angstrom": [[0.0, -10.169, 0.0], [11.413, -5.084, 0.0], [0.0, 0.0, 27.98]], "elements": ["O", "O", "Zr", "Zr", "Zr", "Zr", "O", "O", "O", "O", "O", "O", "O", "O", "O", "O", "O", "O", "Zr", "Zr", "Zr", "Zr", "O", "O", "O", "O", "Zr", "Zr", "Zr", "Zr", "O", "O", "O", "O", "O", "O", "O", "O", "O", "O", "O", "O", "Zr", "Zr", "Zr", "Zr", "O", "O", "O", "O", "Zr", "Zr", "Zr", "Zr", "O", "O", "O", "O", "O", "O", "O", "O", "O", "O", "O", "O", "Zr", "Zr", "Zr", "Zr", "O", "O", "O", "O", "Zr", "Zr", "Zr", "Zr", "O", "O", "O", "O", "O", "O", "O", "O", "O", "O", "O", "O", "Zr", "Zr", "Zr", "Zr", "O", "O", "Al", "Al", "Al", "Al", "Al", "Al", "Al", "Al", "Al", "Ru", "Ru", "Ru", "Ru", "Ru", "Ru", "Ru", "Ru", "Ru", "Al", "Al", "Al", "Al", "Al", "Al", "Al", "Al", "Al", "Ru", "Ru", "Ru", "Ru", "Ru", "Ru", "Ru", "Ru", "Ru", "Al", "Al", "Al", "Al", "Al", "Al", "Al", "Al", "Al", "Ru", "Ru", "Ru", "Ru", "Ru", "Ru", "Ru", "Ru", "Ru", "Al", "Al", "Al", "Al", "Al", "Al", "Al", "Al", "Al", "Ru", "Ru", "Ru", "Ru", "Ru", "Ru", "Ru", "Ru", "Ru"], "positions_angstrom": [[10.272, -9.264, 5.537], [10.272, -14.348, 5.537], [0.223, -8.08, 6.309], [0.223, -2.996, 6.309], [5.986, -10.02, 6.143], [5.986, -4.936, 6.143], [4.438, -8.983, 5.5], [4.438, -3.899, 5.5], [7.579, -8.811, 6.306], [7.579, -3.727, 6.306], [7.705, -6.22, 6.546], [7.705, -11.305, 6.546], [1.831, -9.231, 6.485], [1.831, -4.147, 6.485], [1.883, -6.706, 6.622], [1.883, -1.622, 6.622], [5.22, -6.67, 6.89], [5.22, -11.754, 6.89], [3.53, -7.872, 6.917], [3.53, -2.788, 6.917], [9.207, -10.059, 7.046], [9.207, -4.975, 7.046], [10.495, -6.694, 7.254], [10.495, -11.778, 7.254], [5.668, -9.215, 7.963], [5.668, -4.131, 7.963], [7.072, -7.538, 7.973], [7.072, -12.623, 7.973], [1.585, -10.334, 8.22], [1.585, -5.25, 8.22], [11.138, -9.17, 8.043], [11.138, -14.254, 8.043], [3.166, -8.957, 8.626], [3.166, -3.873, 8.626], [3.269, -6.398, 8.846], [3.269, -11.482, 8.846], [8.581, -8.883, 8.72], [8.581, -13.968, 8.72], [8.648, -6.36, 9.026], [8.648, -11.444, 9.026], [0.803, -6.888, 9.332], [0.803, -1.804, 9.332], [10.329, -7.62, 9.271], [10.329, -12.704, 9.271], [4.773, -10.162, 9.559], [4.773, -5.077, 9.559], [5.906, -6.916, 9.575], [5.906, -12.0, 9.575], [1.335, -9.421, 10.316], [1.32, -4.34, 10.33], [2.505, -7.661, 10.376], [2.51, -2.59, 10.34], [8.41, -10.116, 10.596], [8.394, -5.06, 10.608], [6.516, -9.399, 10.593], [6.514, -4.326, 10.564], [10.06, -8.882, 10.9], [10.063, -13.99, 10.864], [10.184, -6.342, 11.21], [10.192, -11.415, 11.205], [4.039, -8.949, 11.088], [4.021, -3.873, 11.072], [4.173, -6.423, 11.345], [4.114, -11.503, 11.27], [7.651, -6.668, 11.833], [7.615, -11.724, 11.811], [5.831, -7.699, 11.683], [5.772, -2.638, 11.607], [0.298, -10.145, 11.905], [0.325, -5.067, 11.942], [1.61, -6.742, 12.016], [1.605, -1.681, 11.998], [8.25, -9.244, 12.676], [8.274, -4.19, 12.655], [9.485, -7.551, 12.782], [9.497, -12.676, 12.715], [3.854, -10.324, 12.909], [3.851, -5.299, 13.002], [2.084, -9.322, 12.988], [2.088, -4.246, 13.042], [5.45, -9.158, 13.235], [5.453, -4.09, 13.184], [5.564, -6.609, 13.55], [5.476, -11.708, 13.374], [11.018, -8.79, 13.311], [11.025, -13.866, 13.237], [11.117, -6.279, 13.796], [11.13, -11.371, 13.884], [3.07, -6.641, 14.486], [2.876, -1.245, 14.517], [1.27, -7.701, 13.967], [1.275, -2.519, 13.867], [7.054, -10.517, 13.69], [7.051, -5.271, 13.878], [8.431, -6.854, 14.404], [8.47, -11.886, 14.22], [8.682, -16.689, 16.189], [4.794, -14.955, 16.34], [1.021, -13.35, 16.525], [9.897, -13.936, 16.269], [6.027, -12.164, 16.33], [2.294, -10.488, 16.098], [7.386, -19.52, 16.399], [3.594, -17.734, 16.094], [11.028, -21.281, 15.82], [9.972, -18.976, 16.184], [6.1, -17.235, 16.143], [2.175, -15.558, 16.182], [11.212, -16.165, 16.061], [7.33, -14.409, 16.3], [3.572, -12.722, 16.162], [8.516, -11.677, 16.203], [4.901, -9.854, 16.248], [1.01, -8.277, 16.403], [10.541, -17.53, 18.263], [6.702, -15.888, 18.289], [2.909, -14.168, 18.293], [11.751, -14.79, 18.34], [8.006, -13.009, 18.358], [4.185, -11.318, 18.266], [9.266, -20.358, 18.266], [5.471, -18.634, 18.277], [1.674, -16.921, 18.321], [8.021, -18.083, 18.281], [4.179, -16.431, 18.268], [11.758, -19.852, 18.332], [9.25, -15.308, 18.28], [5.435, -13.59, 18.333], [1.682, -11.846, 18.313], [6.722, -10.766, 18.353], [2.928, -9.061, 18.238], [10.527, -12.432, 18.239], [8.626, -16.696, 20.375], [4.821, -15.002, 20.375], [1.017, -13.307, 20.375], [9.894, -13.872, 20.375], [6.089, -12.177, 20.375], [2.285, -10.482, 20.375], [7.358, -19.521, 20.375], [3.553, -17.826, 20.375], [11.162, -21.216, 20.375], [9.894, -18.956, 20.375], [6.089, -17.262, 20.375], [2.285, -15.567, 20.375], [11.162, -16.132, 20.375], [7.358, -14.437, 20.375], [3.553, -12.742, 20.375], [8.626, -11.612, 20.375], [4.821, -9.918, 20.375], [1.017, -8.223, 20.375], [10.528, -17.544, 22.48], [6.724, -15.849, 22.48], [2.919, -14.154, 22.48], [11.796, -14.719, 22.48], [7.992, -13.024, 22.48], [4.187, -11.33, 22.48], [9.26, -20.368, 22.48], [5.455, -18.674, 22.48], [1.651, -16.979, 22.48], [7.992, -18.109, 22.48], [4.187, -16.414, 22.48], [11.796, -19.804, 22.48], [9.26, -15.284, 22.48], [5.455, -13.59, 22.48], [1.651, -11.895, 22.48], [6.724, -10.765, 22.48], [2.919, -9.07, 22.48], [10.528, -12.46, 22.48]]}, "structure_relaxed_by_DFT": {"cell_angstrom": [[0.0, -10.169, 0.0], [11.413, -5.084, 0.0], [0.0, 0.0, 27.98]], "elements": ["O", "O", "Zr", "Zr", "Zr", "Zr", "O", "O", "O", "O", "O", "O", "O", "O", "O", "O", "O", "O", "Zr", "Zr", "Zr", "Zr", "O", "O", "O", "O", "Zr", "Zr", "Zr", "Zr", "O", "O", "O", "O", "O", "O", "O", "O", "O", "O", "O", "O", "Zr", "Zr", "Zr", "Zr", "O", "O", "O", "O", "Zr", "Zr", "Zr", "Zr", "O", "O", "O", "O", "O", "O", "O", "O", "O", "O", "O", "O", "Zr", "Zr", "Zr", "Zr", "O", "O", "O", "O", "Zr", "Zr", "Zr", "Zr", "O", "O", "O", "O", "O", "O", "O", "O", "O", "O", "O", "O", "Zr", "Zr", "Zr", "Zr", "O", "O", "Al", "Al", "Al", "Al", "Al", "Al", "Al", "Al", "Al", "Ru", "Ru", "Ru", "Ru", "Ru", "Ru", "Ru", "Ru", "Ru", "Al", "Al", "Al", "Al", "Al", "Al", "Al", "Al", "Al", "Ru", "Ru", "Ru", "Ru", "Ru", "Ru", "Ru", "Ru", "Ru", "Al", "Al", "Al", "Al", "Al", "Al", "Al", "Al", "Al", "Ru", "Ru", "Ru", "Ru", "Ru", "Ru", "Ru", "Ru", "Ru", "Al", "Al", "Al", "Al", "Al", "Al", "Al", "Al", "Al", "Ru", "Ru", "Ru", "Ru", "Ru", "Ru", "Ru", "Ru", "Ru"], "positions_angstrom": [[10.272, -9.264, 5.537], [10.272, -14.348, 5.537], [0.223, -8.08, 6.309], [0.223, -2.996, 6.309], [5.986, -10.02, 6.143], [5.986, -4.936, 6.143], [4.438, -8.983, 5.5], [4.438, -3.899, 5.5], [7.579, -8.811, 6.306], [7.579, -3.727, 6.306], [7.705, -6.22, 6.546], [7.705, -11.305, 6.546], [1.831, -9.231, 6.485], [1.831, -4.147, 6.485], [1.883, -6.706, 6.622], [1.883, -1.622, 6.622], [5.22, -6.67, 6.89], [5.22, -11.754, 6.89], [3.53, -7.872, 6.917], [3.53, -2.788, 6.917], [9.207, -10.059, 7.046], [9.207, -4.975, 7.046], [10.495, -6.694, 7.254], [10.495, -11.778, 7.254], [5.668, -9.215, 7.963], [5.668, -4.131, 7.963], [7.072, -7.538, 7.973], [7.072, -12.623, 7.973], [1.585, -10.334, 8.22], [1.585, -5.25, 8.22], [11.138, -9.17, 8.043], [11.138, -14.254, 8.043], [3.166, -8.957, 8.626], [3.166, -3.873, 8.626], [3.269, -6.398, 8.846], [3.269, -11.482, 8.846], [8.581, -8.883, 8.72], [8.581, -13.968, 8.72], [8.648, -6.36, 9.026], [8.648, -11.444, 9.026], [0.803, -6.888, 9.332], [0.803, -1.804, 9.332], [10.329, -7.62, 9.271], [10.329, -12.704, 9.271], [4.773, -10.162, 9.559], [4.773, -5.077, 9.559], [5.906, -6.916, 9.575], [5.906, -12.0, 9.575], [1.33, -9.421, 10.289], [1.31, -4.338, 10.305], [2.51, -7.674, 10.385], [2.511, -2.596, 10.343], [8.407, -10.112, 10.599], [8.393, -5.055, 10.615], [6.51, -9.396, 10.573], [6.516, -4.316, 10.534], [10.055, -8.885, 10.883], [10.065, -13.99, 10.85], [10.189, -6.343, 11.194], [10.193, -11.413, 11.188], [4.042, -8.95, 11.074], [4.02, -3.871, 11.054], [4.21, -6.424, 11.363], [4.133, -11.502, 11.255], [7.641, -6.654, 11.816], [7.605, -11.714, 11.795], [5.846, -7.715, 11.714], [5.772, -2.649, 11.613], [0.306, -10.151, 11.905], [0.328, -5.072, 11.934], [1.644, -6.723, 12.002], [1.649, -1.66, 11.993], [8.2, -9.209, 12.637], [8.26, -4.162, 12.632], [9.481, -7.548, 12.763], [9.502, -12.674, 12.704], [3.83, -10.35, 12.895], [3.841, -5.32, 13.018], [2.089, -9.299, 12.94], [2.099, -4.235, 13.002], [5.429, -9.179, 13.223], [5.453, -4.12, 13.141], [5.58, -6.633, 13.631], [5.465, -11.722, 13.385], [11.019, -8.784, 13.269], [11.031, -13.868, 13.214], [11.134, -6.278, 13.757], [11.142, -11.369, 13.839], [3.054, -6.634, 14.477], [2.855, -1.219, 14.503], [1.269, -7.712, 13.963], [1.273, -2.541, 13.862], [7.051, -10.523, 13.672], [7.062, -5.254, 13.887], [8.453, -6.823, 14.36], [8.51, -11.829, 14.184], [8.678, -16.695, 16.146], [4.78, -14.945, 16.346], [1.032, -13.328, 16.526], [9.883, -13.923, 16.251], [6.016, -12.189, 16.314], [2.282, -10.468, 16.081], [7.402, -19.496, 16.394], [3.56, -17.757, 16.09], [11.024, -21.256, 15.748], [9.988, -18.972, 16.25], [6.052, -17.234, 16.073], [2.18, -15.552, 16.18], [11.209, -16.175, 16.042], [7.33, -14.415, 16.307], [3.53, -12.725, 16.144], [8.494, -11.655, 16.19], [4.928, -9.878, 16.214], [0.991, -8.268, 16.409], [10.542, -17.512, 18.278], [6.681, -15.884, 18.275], [2.897, -14.168, 18.297], [11.729, -14.786, 18.34], [7.997, -12.995, 18.354], [4.181, -11.311, 18.253], [9.222, -20.36, 18.276], [5.463, -18.64, 18.256], [1.673, -16.914, 18.328], [8.0, -18.06, 18.268], [4.174, -16.436, 18.261], [11.735, -19.858, 18.305], [9.24, -15.306, 18.264], [5.413, -13.576, 18.321], [1.684, -11.838, 18.313], [6.701, -10.761, 18.34], [2.925, -9.066, 18.215], [10.516, -12.4, 18.216], [8.615, -16.69, 20.353], [4.811, -14.995, 20.353], [1.007, -13.3, 20.353], [9.883, -13.865, 20.353], [6.079, -12.171, 20.353], [2.275, -10.476, 20.353], [7.347, -19.515, 20.353], [3.543, -17.82, 20.353], [11.152, -21.209, 20.353], [9.883, -18.95, 20.353], [6.079, -17.255, 20.353], [2.275, -15.56, 20.353], [11.152, -16.125, 20.353], [7.347, -14.43, 20.353], [3.543, -12.736, 20.353], [8.615, -11.606, 20.353], [4.811, -9.911, 20.353], [1.007, -8.216, 20.353], [10.517, -17.537, 22.458], [6.713, -15.843, 22.458], [2.909, -14.148, 22.458], [11.786, -14.713, 22.458], [7.981, -13.018, 22.458], [4.177, -11.323, 22.458], [9.249, -20.362, 22.458], [5.445, -18.667, 22.458], [1.641, -16.972, 22.458], [7.981, -18.102, 22.458], [4.177, -16.408, 22.458], [11.786, -19.797, 22.458], [9.249, -15.278, 22.458], [5.445, -13.583, 22.458], [1.641, -11.888, 22.458], [6.713, -10.758, 22.458], [2.909, -9.064, 22.458], [10.517, -12.453, 22.458]]}, "run_times": ["search of a film's placings with PET-MAD (168 atoms): 130 s on 16 vCPUs (Intel Xeon).", "r²SCAN+rVV10 relaxation of a slab, 5 runs (72 to 168 atoms): 41 to 556 s each on 16 vCPUs (AMD EPYC).", "r²SCAN+rVV10 levels of a slab (168 atoms): 72 s on 16 vCPUs (AMD EPYC)."]}